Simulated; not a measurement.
{"formula": "Sr2FeO3F", "space_group": "P4/nmm", "property": "vacancy", "of": {"defect": "Sr vacancy", "site": ["Sr", "2c", 0.25, 0.25, 0.3771], "charge": 0}, "method": {"name": "r²SCAN+U (U = 2.5 eV on Fe) supercell, relaxed in a fixed cell", "program": "dft", "known_error": ""}, "notes": ["It is in an antiferromagnetic supercell of 112 atoms that repeats every 10.9 Å.", "In the compound the chemical potential of Sr is at most its element's, and wherever it is lower, the vacancy costs less by as much.", "Only the neutral defect was calculated, though in a crystal with a gap a charged one may cost less.", "An element's sites are numbered in the order in which the structure lists them.", "The remaining notes are on the crystal's structure and ground state.", "In our tests on oxides, the gap in r²SCAN with a U missed measured ones by 0.5 eV on average, and was about as often too wide as too narrow.", "r²SCAN+U can choose the wrong magnetic order, or give one to a crystal that really has none."], "structure": {"origin_choice": 2, "cell": {"a": 3.865, "c": 13.154}, "sites": [["Sr", "2c", 0.25, 0.25, 0.1045], ["Sr", "2c", 0.25, 0.25, 0.3771], ["Fe", "2c", 0.25, 0.25, 0.7719], ["O", "2c", 0.25, 0.25, 0.9174], ["O", "4f", 0.75, 0.25, 0.2544], ["F", "2c", 0.25, 0.25, 0.5658]], "relaxed_in": "r²SCAN+U (U = 2.5 eV on Fe)", "starting_structure": "a measured one from the Crystallography Open Database"}, "values": {"formation_energy_with_its_atom_put_in_its_element_eV": 7.47, "element_as": "fcc Sr (space group Fm-3m, ferromagnetic in r²SCAN, unlike the real metal; the moments lower that metal by about 8 meV per Sr atom)", "change_of_net_moment_muB": 2.0}, "ground_state": {"method": "r²SCAN+U", "program": "dft", "energy_above_hull_meV_per_atom": 3, "magnetic_order": "antiferromagnetic"}, "notes_on_the_results": {"notes": ["Of the sites that DFT relaxed, the cheapest is Sr2.", "Relaxing moves the nearest atoms: 5 F by 0.28 Å outwards on average; 4 O by 0.15 Å outwards.", "The crystal's gap in r²SCAN+U is 2.79 eV, and the vacancy leaves 1.0 empty states in it, about 0.6 eV above the valence band, and 1.0 empty states in it, about 0.9 eV above the valence band, and 6.0 empty states in it, about 2.3 eV above the valence band. Further empty levels lie down to about 0.1 eV under the conduction band.", "If Sr's charge in the crystal is +2, as was assumed, its vacancy leaves two holes. A U can hold them on single atoms, so relaxations were started with them on chosen atoms, and with none chosen. In the lowest, they go partly to 1 Fe at 3.4 Å and 1 Fe at 5.2 Å from the empty site. The moment within those atoms' spheres is 3.1 to 3.2 μB, against 3.8 in the crystal. Of the four starts, one ended in that state. The start on 2 Fe at 3.4 Å ended with them partly on 2 Fe at 3.4 Å, 0.03 eV higher. The start on 1 Fe at 5.2 Å and 1 Fe at 6.4 Å ended with them partly on 1 Fe at 5.2 Å and 1 Fe at 6.4 Å, 0.03 eV higher. The start with none chosen ended with them on no single atom with a U, 0.15 eV higher, and with a net moment of 0.4 μB in the cell against the lowest's 2.0. No start put a lone hole on a single anion. Other placements may be lower.", "A learned potential (PET-OMat) gave DFT its first guesses, and found no other low minimum by pushing the atoms around this vacancy. Two further starting structures for DFT, on one of the sites, had a new bond between two of the vacancy's anions. Those gave no clearly lower form. Also relaxed: Sr1, 0.23 eV higher (its largest move is O's 0.20 Å)."]}, "run_times": {"this_property": ["The learned potential PET-OMat, relaxations of a supercell with a vacancy (111 atoms, 2 defect positions): 89 s on 16 vCPUs (AMD EPYC).", "r²SCAN+U relaxation in a fixed cell, 15 runs (4 k-points, spin-polarised): from 63 s (111 atoms, 4 steps) to 5.6 min (111 atoms, 14 steps) on 16 vCPUs (AMD EPYC), summing to 39 min.", "r²SCAN+U single point (28 atoms, 16 k-points, spin-polarised): 18 s on 4 vCPUs (AMD EPYC).", "r²SCAN+U single point, 3 runs (spin-polarised): from 16 s (28 atoms, 72 k-points) to 2.9 min (111 atoms, 18 k-points) on 16 vCPUs (AMD EPYC), summing to 6.0 min.", "Together these used 12 vCPU-hours.", "Its runs, timed or not, include those on the perfect crystal, but not any shared ones behind its element's energy."]}}